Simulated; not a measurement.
{"series": "Au adatoms at steps of Ni", "what_changes": "the step", "about": "These values are gathered from the members' own records, and the series may have further members that aren't given here. A pair of members is compared in the methods that have both. The methods disagree on it if two put it in opposite orders, each by more than any stated margin, and it's otherwise too close to tell if one is within that margin. Signs are counted likewise. A percentage is null where the mean size is within the margin. Agreement between methods doesn't show that they're right.", "quantities": [{"quantity": "barrier for hopping along the step's foot, in eV", "methods_and_checks": ["Plane-wave PAW in the DFT code. Sites and paths were searched on a learned potential that was corrected to each member's first method, and were converged in every semilocal one, while any hybrid's values are single points. The steps lie only four to six rows apart, and wider terraces weren't tried. That, the slab's thinness and its k-mesh can each move a small value by a large part of itself. A barrier for hopping is the highest saddle on the lowest route that was found from the adatom's lowest site to a copy of it, less that site's energy. Against 5 measured barriers along steps, r²SCAN+rVV10's median error is 35% (0.27 eV), and against 10 measured Ehrlich–Schwoebel barriers it is 0.15 eV (120% of their mean size), with 0.68 eV the worst. PBEsol's are 39% and 136%, and RPBE's 30% and 98%. Always guessing the median measured value would err by 18% and 0.05 eV (44%), so both miss our marks. It was noticed afterwards that one measured descent probably counts from a trap at the step's brink. Counted so, r²SCAN+rVV10's median error falls to 0.10 eV (85%), which still misses. Real steps have kinks, at which descent can be easier."], "members": [{"member": "a B step (with a triangular microfacet) of Ni(111)", "RPBE": 0.376, "r²SCAN+rVV10": 0.495}, {"member": "a close-packed step of Ni(100)", "RPBE": 0.208, "r²SCAN+rVV10": 0.287}, {"member": "an A step (with a square microfacet) of Ni(111)", "RPBE": 0.256, "r²SCAN+rVV10": 0.338}], "agreement": {"margin": 0.02, "r²SCAN+rVV10 against RPBE": {"on_each_member's_sign": {"agree": 3, "disagree": 0}, "on_each_pair's_order": {"agree": 3, "disagree": 0}, "mean_difference": 0.0933, "mean_absolute_difference_as_percent_of_the_mean_size": 33.3, "mean_absolute_difference_in_changes_between_members_as_percent_of_their_mean_size": 23.8}}}, {"quantity": "Ehrlich–Schwoebel barrier, by a hop, in eV", "methods_and_checks": ["Plane-wave PAW in the DFT code. Sites and paths were searched on a learned potential that was corrected to each member's first method, and were converged in every semilocal one, while any hybrid's values are single points. The steps lie only four to six rows apart, and wider terraces weren't tried. That, the slab's thinness and its k-mesh can each move a small value by a large part of itself. An Ehrlich–Schwoebel barrier is the descent's saddle less that of the terrace's hop. Against 5 measured barriers along steps, r²SCAN+rVV10's median error is 35% (0.27 eV), and against 10 measured Ehrlich–Schwoebel barriers it is 0.15 eV (120% of their mean size), with 0.68 eV the worst. PBEsol's are 39% and 136%, and RPBE's 30% and 98%. Always guessing the median measured value would err by 18% and 0.05 eV (44%), so both miss our marks. It was noticed afterwards that one measured descent probably counts from a trap at the step's brink. Counted so, r²SCAN+rVV10's median error falls to 0.10 eV (85%), which still misses. Real steps have kinks, at which descent can be easier."], "members": [{"member": "a B step (with a triangular microfacet) of Ni(111)", "RPBE": 0.209, "r²SCAN+rVV10": 0.351}, {"member": "a close-packed step of Ni(100)", "RPBE": 0.052, "r²SCAN+rVV10": 0.368}, {"member": "an A step (with a square microfacet) of Ni(111)", "RPBE": 0.141, "r²SCAN+rVV10": 0.339}], "agreement": {"margin": 0.02, "r²SCAN+rVV10 against RPBE": {"on_each_member's_sign": {"agree": 3, "disagree": 0}, "on_each_pair's_order": {"agree": 0, "disagree": 1, "too_close_to_tell": 2}, "mean_difference": 0.219, "mean_absolute_difference_as_percent_of_the_mean_size": 163.2, "mean_absolute_difference_in_changes_between_members_as_percent_of_their_mean_size": 110.8}}}, {"quantity": "Ehrlich–Schwoebel barrier, by exchange, in eV", "methods_and_checks": ["Plane-wave PAW in the DFT code. Sites and paths were searched on a learned potential that was corrected to each member's first method, and were converged in every semilocal one, while any hybrid's values are single points. The steps lie only four to six rows apart, and wider terraces weren't tried. That, the slab's thinness and its k-mesh can each move a small value by a large part of itself. An Ehrlich–Schwoebel barrier is the descent's saddle less that of the terrace's hop. Against 5 measured barriers along steps, r²SCAN+rVV10's median error is 35% (0.27 eV), and against 10 measured Ehrlich–Schwoebel barriers it is 0.15 eV (120% of their mean size), with 0.68 eV the worst. PBEsol's are 39% and 136%, and RPBE's 30% and 98%. Always guessing the median measured value would err by 18% and 0.05 eV (44%), so both miss our marks. It was noticed afterwards that one measured descent probably counts from a trap at the step's brink. Counted so, r²SCAN+rVV10's median error falls to 0.10 eV (85%), which still misses. Real steps have kinks, at which descent can be easier."], "members": [{"member": "a B step (with a triangular microfacet) of Ni(111)", "RPBE": 0.282, "r²SCAN+rVV10": 0.312}, {"member": "a close-packed step of Ni(100)", "RPBE": 0.502, "r²SCAN+rVV10": 0.464}, {"member": "an A step (with a square microfacet) of Ni(111)", "RPBE": 0.434, "r²SCAN+rVV10": 0.447}], "agreement": {"margin": 0.02, "r²SCAN+rVV10 against RPBE": {"on_each_member's_sign": {"agree": 3, "disagree": 0}, "on_each_pair's_order": {"agree": 2, "disagree": 0, "too_close_to_tell": 1}, "mean_difference": 0.00167, "mean_absolute_difference_as_percent_of_the_mean_size": 6.7, "mean_absolute_difference_in_changes_between_members_as_percent_of_their_mean_size": 30.9}}}, {"quantity": "energy at the step's foot, from the terrace, in eV", "methods_and_checks": ["Plane-wave PAW in the DFT code. Sites and paths were searched on a learned potential that was corrected to each member's first method, and were converged in every semilocal one, while any hybrid's values are single points. The steps lie only four to six rows apart, and wider terraces weren't tried. That, the slab's thinness and its k-mesh can each move a small value by a large part of itself. It is negative where the step's foot binds the adatom more strongly than the terrace does. It wasn't checked against measurements."], "members": [{"member": "a B step (with a triangular microfacet) of Ni(111)", "RPBE": -0.434, "r²SCAN+rVV10": -0.662}, {"member": "a close-packed step of Ni(100)", "RPBE": -0.206, "r²SCAN+rVV10": -0.242}, {"member": "an A step (with a square microfacet) of Ni(111)", "RPBE": -0.533, "r²SCAN+rVV10": -0.724}], "agreement": {"margin": 0.02, "r²SCAN+rVV10 against RPBE": {"on_each_member's_sign": {"agree": 3, "disagree": 0}, "on_each_pair's_order": {"agree": 3, "disagree": 0}, "mean_difference": -0.152, "mean_absolute_difference_as_percent_of_the_mean_size": 38.8, "mean_absolute_difference_in_changes_between_members_as_percent_of_their_mean_size": 58.7}}}, {"quantity": "adsorption energy at the step's foot, in eV", "methods_and_checks": ["Plane-wave PAW in the DFT code. Sites and paths were searched on a learned potential that was corrected to each member's first method, and were converged in every semilocal one, while any hybrid's values are single points. The steps lie only four to six rows apart, and wider terraces weren't tried. That, the slab's thinness and its k-mesh can each move a small value by a large part of itself. An adsorption energy is from the clean slab and the free atom, and is negative where the atom binds. Against 26 measured adsorption energies of metal atoms, nearly all on metals, r²SCAN+rVV10's median error is 26% (0.53 eV; always guessing the measured median gives 15%), and it binds too strongly in 21. That misses our mark of 10%."], "members": [{"member": "a B step (with a triangular microfacet) of Ni(111)", "RPBE": -2.921, "r²SCAN+rVV10": -4.146}, {"member": "a close-packed step of Ni(100)", "RPBE": -3.023, "r²SCAN+rVV10": -4.223}, {"member": "an A step (with a square microfacet) of Ni(111)", "RPBE": -3.024, "r²SCAN+rVV10": -4.264}], "agreement": {"margin": 0.02, "r²SCAN+rVV10 against RPBE": {"on_each_member's_sign": {"agree": 3, "disagree": 0}, "on_each_pair's_order": {"agree": 2, "disagree": 0, "too_close_to_tell": 1}, "mean_difference": -1.22, "mean_absolute_difference_as_percent_of_the_mean_size": 40.9, "mean_absolute_difference_in_changes_between_members_as_percent_of_their_mean_size": 38.8}}}]}